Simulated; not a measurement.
{"formula": "Ti4Pt5Zn", "space_group": "P4/mmm", "property": "a calculation that gave no result", "of": {"calculation": "magnetocrystalline anisotropy", "settings": {"functional": "r2SCAN", "self-consistent": false}}, "method": {"name": "magnetocrystalline anisotropy, for the crystal as relaxed in r²SCAN", "program": "dft"}, "notes": ["The remaining notes are on the crystal's structure and ground state.", "r²SCAN can give a metal moments that are too large, or that the real one lacks, and can choose the wrong order."], "caution": "The crystal's structure or ground state is in some doubt; see the notes after the results.", "structure": {"cell": {"a": 2.825, "c": 18.946}, "sites": [["Ti", "2g", 0, 0, 0.1022], ["Ti", "2g", 0, 0, 0.3061], ["Pt", "1c", 0.5, 0.5, 0], ["Pt", "2h", 0.5, 0.5, 0.2038], ["Pt", "2h", 0.5, 0.5, 0.4049], ["Zn", "1b", 0, 0, 0.5]], "relaxed_in": "r²SCAN", "starting_structure": "a calculated one from the Alexandria database"}, "ground_state": {"method": "r²SCAN", "program": "dft", "energy_above_hull_meV_per_atom": 27, "magnetic_order": "antiferromagnetic", "kind_of_order_is_decided_in_this_method": false}, "notes_on_the_results": {"notes": ["The anisotropy is not settled, since the spins' response to spin–orbit coupling could not be solved.", "The remaining notes are on the crystal's structure and ground state.", "The magnetic order is undecided, since the lowest states are too close to rank with confidence."]}, "run_times": {"this_calculation": ["r²SCAN single point with force-theorem magnetic anisotropy, stopped by an error (20 atoms, 169 k-points, spin-polarised): 55 s on 16 vCPUs (AMD EPYC)."]}}